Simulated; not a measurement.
{"formula": "PbZrO3", "space_group": "Cm", "property": "effective masses", "method": {"name": "r²SCAN without spin–orbit coupling or phonons, as the bare bands' conductivity masses, averaged over each edge's carriers at 300 K", "program": "The DFT code and BoltzTraP2 26.3.1", "known_error": "Without spin–orbit coupling, masses in compounds of Tl, Pb, Bi, Po or At can be far off, and in our tests on two lead chalcogenides were about four times the measured ones or more."}, "notes": ["A carrier's mass is the harmonic mean over directions.", "The distance to the next band is the least at one k-point, among the states within 0.1 eV of the edge.", "Spin–orbit coupling on its heavy atoms can change the masses markedly.", "Coordinates of k are in the reciprocal axes of the conventional cell.", "The remaining notes are on the crystal's structure and ground state.", "The gap in r²SCAN is typically 20 to 30% too narrow, by our tests.", "With spin–orbit coupling a gap in r²SCAN is usually too narrow, so it needn't be nearer the real one than the gap without."], "structure": {"cell": {"a": 8.39, "b": 8.267, "c": 4.203, "beta": 90.6}, "sites": [["Pb", "2a", 0, 0, 0], ["Pb", "2a", 0.4837, 0, 0.9485], ["Zr", "4b", 0.2133, 0.2505, 0.5209], ["O", "2a", 0.1613, 0, 0.5526], ["O", "2a", 0.7129, 0, 0.5795], ["O", "4b", 0.1873, 0.233, 0.0392], ["O", "4b", 0.4516, 0.2193, 0.5635]], "relaxed_in": "r²SCAN", "starting_structure": "a calculated one from the Materials Project"}, "values": {"electron_mass_mₑ": 0.38, "electron_masses_by_direction_mₑ": {"normal to the bc plane": 0.27, "along b": 0.48, "along c": 0.49}, "electron_density_of_states_mass_mₑ": 0.39, "effective_density_of_conduction_states_at_300_K_per_cm3": 6.2e+18, "conduction_bottom_at": "zone-boundary point k = (1, 0, 0)", "distance_to_the_next_conduction_band_eV": 0.41, "hole_mass_mₑ": 0.77, "hole_masses_by_direction_mₑ": {"along b": 0.52, "along c": 0.9, "along a": 1.1}, "hole_density_of_states_mass_mₑ": 0.85, "effective_density_of_valence_states_at_300_K_per_cm3": 2e+19, "valence_top_at": "zone-boundary point k = (1, 0, 0)", "distance_to_the_next_valence_band_eV": 0.08}, "ground_state": {"method": "r²SCAN", "program": "dft", "energy_above_hull_meV_per_atom": 38, "magnetic_order": "none"}, "notes_on_the_results": {"notes": ["The remaining notes are on the crystal's structure and ground state.", "The crystal's relaxation began in space group Pm with 20 atoms in the primitive cell, and ended within 0.03 Å of the higher symmetry of space group Cm."]}, "run_times": {"this_property": ["r²SCAN single point with band energies (10 atoms, 64 k-points, bands at 108 k-points): 17 s on 4 vCPUs (AMD EPYC).", "r²SCAN single point with band energies, 4 runs (10 atoms, 64 k-points): from 11 s (bands at 258 k-points) to 14 s (bands at 320 k-points) on 16 vCPUs (AMD EPYC), summing to 49 s.", "BoltzTraP2, band interpolation and Boltzmann transport (10 atoms, 4 bands, 613 irreducible k-points): 8 s on 4 vCPUs (AMD EPYC).", "Together these used 15 vCPU-minutes."]}}